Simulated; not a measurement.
{"material": "amorphous SiO₂/largely crystalline HfO₂ with an oxide layer of 50% Mg and 50% Rb", "family": "dipole layers between amorphous silica and largely crystalline hafnia", "design": {"dopant": "Rb", "codopant": "Mg", "share": 50}, "added_cations_1e14_per_cm2": {"Mg": 3.63, "Rb": 3.63}, "method": "Learned potentials made this structure. NEP89 quenched the two films, and PET-MAD relaxed them, and then, with every mass set to 25 u, melted the middle of the stack at 5000 K, held it at 3200 K for 4.5 ps, cooled it to 1400 K in 9 ps and then to 100 K, and relaxed it. r²SCAN at 500 eV (PAW, Γ point, dipole correction) then relaxed it for up to 12 steps, towards 0.12 eV/Å. Atoms tagged 0 stayed where the potentials put them, and those tagged 2 moved as one body. The undoped stacks' and crystalline oxides' values were calculated beforehand in the DFT code, with the same PAW files. A threshold shift is the vacuum step of a blank, which is the same stack with a layer of HfO₂, less this stack's.", "check_against_measurements": "This method missed its check: for six elements, differences between mean shifts were 0.32 V off, where 0.25 was allowed and predicting no change gives 0.44. That supports a large change's direction, and not its size. The other quantities are unchecked. No measured shift was compared for Rb.", "limits": "There is no silicon channel, gate metal or fixed charge, and the layer was put at the interface by hand. The potentials have no explicit long-range electrostatics. PET-MAD's energies favour large dipoles more than r²SCAN's do, so it probably exaggerates differences between layers. The slab's free faces can set its gap. The melt's height is fixed by an assumed volume for each oxide, which the added thickness mostly repeats.", "note": "This is one small glass. Its step scatters from glass to glass by 0.6 to 1.2 V, depending on the layer, so only the mean of many is a prediction. A state's shares are as the DFT code divides it among the atoms, and another division would give other shares.", "zero_of_the_shifts": "The blank only adds HfO₂ to HfO₂, which should shift nothing, yet its vacuum step lies 0.26 ± 0.05 V from that of the stack with no layer, for an unknown cause. So the zero of these shifts is unsure by about that much, and those from the blank were mostly more negative than the measured ones.", "threshold_shift_of_all_cells_V": {"mean": -1.329, "standard_error": 0.092, "cells": 126, "mean_from_the_stack_with_no_layer": -1.071}, "r2SCAN": {"vacuum_step_hafnia_less_silica_eV": -0.604, "slab_gap_eV": 4.456, "highest_filled_state_shares": {"O": 0.93, "Si": 0.05, "Hf": 0.0, "Mg": 0.0, "Rb": 0.02}, "lowest_empty_state_shares": {"O": 0.66, "Si": 0.29, "Hf": 0.02, "Mg": 0.01, "Rb": 0.03}, "threshold_shift_V": -0.372, "largest_force_left_eV_per_angstrom": 0.693, "dopants": {"Mg": {"effective_coordination_number": 4.08, "oxygen_bond_angstrom": 1.972, "share_of_its_oxygens_on_Si": 0.4, "share_of_its_oxygens_on_Hf": 0.73}, "Rb": {"effective_coordination_number": 6.39, "oxygen_bond_angstrom": 2.974, "share_of_its_oxygens_on_Si": 0.57, "share_of_its_oxygens_on_Hf": 0.43}}, "Si_O_Si_bridges": 44, "oxygens_on_one_Si": 8, "O_O_bonds": 0}, "structure_from_the_learned_potentials": {"cell_angstrom": [10.5, 10.5, 29.0], "elements": "O O O O O O Si O Si Si Si O O O O O Si Si Si O O O O O O Si Si Si O O O Si O O O O Si O O O O Si O O O O Si Si O O Si Si O O Si O O O O O Si Si Si Si O O O Si O O O Si O O Hf O O Hf O Hf O O O Hf O Hf O O O O Hf O Hf Hf Hf Hf O O O O O O Hf O O O Hf O Hf O O O O Hf O O Hf Hf O O O Hf O O Hf O Hf O O O Hf Hf O O O Hf Hf O O O O Hf O O Mg O Rb Mg O O Mg Rb Mg Rb Rb O O O", "tags": "10111001101101000101001001100010000101111001000010001111001111100101010121112212222122111221211121121122211112112222121221122112211122122111222111111111111111", "positions_angstrom": [[0.618, 3.513, 11.044], [5.072, 6.774, 6.558], [5.575, 5.693, 9.964], [8.581, 4.298, 11.875], [1.308, 8.275, 12.027], [7.881, 7.636, 6.22], [1.552, 8.604, 6.563], [5.727, 8.088, 10.987], [3.927, 5.556, 9.892], [4.148, 9.952, 6.395], [8.539, 0.469, 11.763], [3.472, 6.976, 10.572], [2.979, 3.093, 6.465], [4.323, 1.048, 12.976], [3.766, 5.393, 8.287], [9.77, 1.144, 8.652], [4.413, 2.364, 6.696], [4.312, 7.718, 11.779], [8.202, 1.289, 9.056], [3.233, 4.328, 10.708], [1.189, 4.68, 8.047], [5.832, 3.13, 6.388], [1.748, 0.295, 12.237], [2.469, 7.542, 7.427], [9.342, 5.638, 5.499], [0.914, 6.789, 11.59], [3.362, 0.303, 11.96], [9.357, 4.074, 5.946], [6.7, 7.83, 8.412], [0.802, 9.751, 7.426], [1.04, 6.589, 9.972], [0.252, 5.694, 8.908], [4.373, 0.968, 5.848], [9.897, 6.681, 7.907], [2.63, 5.498, 5.964], [7.82, 6.723, 10.518], [3.447, 0.871, 8.849], [9.481, 1.81, 11.808], [0.688, 9.852, 10.003], [8.32, 2.743, 9.818], [9.848, 6.615, 11.993], [7.42, 2.819, 6.668], [1.883, 1.278, 8.666], [2.382, 3.24, 13.112], [0.444, 3.66, 5.858], [4.423, 2.023, 8.285], [1.805, 4.212, 6.59], [0.62, 0.262, 8.666], [7.398, 0.614, 12.823], [3.784, 10.035, 7.988], [9.432, 7.019, 6.367], [6.34, 7.835, 6.834], [3.876, 9.244, 12.187], [9.58, 4.972, 9.803], [6.413, 7.116, 9.88], [1.669, 5.609, 12.359], [8.34, 2.939, 5.26], [7.462, 1.465, 7.601], [4.255, 6.87, 13.118], [3.711, 0.679, 10.422], [1.983, 4.06, 11.842], [8.865, 5.71, 11.117], [6.651, 7.803, 15.216], [3.541, 6.37, 7.013], [8.438, 3.956, 7.344], [7.877, 0.214, 10.224], [2.795, 9.296, 5.69], [9.472, 3.201, 10.934], [5.598, 9.187, 6.27], [9.663, 9.828, 12.116], [0.24, 7.899, 5.824], [0.692, 9.716, 11.611], [7.836, 3.111, 21.722], [3.843, 1.461, 20.096], [2.25, 6.57, 19.477], [6.013, 6.511, 19.06], [7.835, 10.112, 21.722], [3.997, 1.357, 22.219], [1.057, 3.096, 17.798], [1.332, 6.606, 23.314], [7.879, 1.359, 23.679], [10.364, 6.608, 21.92], [10.363, 3.108, 21.922], [7.829, 2.976, 19.59], [2.626, 4.857, 23.69], [1.332, 3.106, 23.315], [1.544, 8.621, 19.03], [3.85, 8.303, 20.084], [9.06, 3.013, 18.024], [7.879, 4.859, 23.677], [6.586, 3.106, 23.309], [3.618, 6.476, 18.058], [9.249, 4.857, 22.206], [2.42, 3.139, 19.51], [9.094, 6.651, 15.813], [7.97, 10.139, 19.598], [0.186, 1.357, 23.735], [2.816, 8.544, 15.949], [10.084, 4.93, 15.979], [5.44, 1.356, 23.74], [6.213, 3.52, 18.656], [5.958, 1.038, 16.69], [1.332, 10.106, 23.315], [0.185, 4.858, 23.736], [2.586, 6.61, 21.733], [5.879, 8.817, 14.228], [10.306, 4.768, 18.039], [8.799, 4.887, 19.963], [5.162, 1.66, 18.333], [10.362, 10.106, 21.923], [9.203, 1.354, 20.09], [6.662, 1.206, 19.642], [5.11, 10.107, 21.927], [6.586, 6.606, 23.308], [2.627, 1.36, 23.691], [5.439, 8.356, 23.74], [4.9, 8.096, 18.205], [9.249, 1.357, 22.207], [1.38, 1.228, 19.603], [2.584, 3.111, 21.732], [7.837, 6.611, 21.722], [7.88, 6.711, 19.526], [4.113, 10.119, 18.191], [2.627, 8.359, 23.688], [3.999, 8.356, 22.217], [8.923, 8.357, 20.092], [1.187, 8.583, 16.924], [5.439, 4.856, 23.74], [7.878, 8.358, 23.676], [8.833, 0.125, 17.865], [2.727, 10.139, 19.637], [10.437, 1.38, 18.22], [0.185, 8.356, 23.737], [5.11, 3.107, 21.927], [8.715, 6.314, 17.76], [6.586, 10.106, 23.309], [9.25, 8.357, 22.206], [0.91, 0.1, 17.016], [3.747, 3.118, 17.984], [6.711, 8.996, 18.542], [5.111, 6.606, 21.925], [3.997, 4.856, 22.218], [2.584, 10.113, 21.732], [3.643, 4.825, 20.127], [4.849, 4.917, 18.6], [7.41, 6.467, 14.67], [5.566, 3.539, 12.492], [4.115, 8.016, 14.698], [1.137, 4.816, 19.679], [5.41, 7.478, 16.254], [7.314, 10.189, 16.743], [3.094, 1.244, 15.507], [5.773, 10.255, 13.051], [2.342, 5.313, 15.309], [10.131, 2.587, 14.434], [7.877, 8.531, 15.972], [0.947, 6.522, 17.813], [0.027, 7.895, 15.489]]}, "structure_after_r2SCAN": {"cell_angstrom": [10.5, 10.5, 29.0], "elements": "O O O O O O Si O Si Si Si O O O O O Si Si Si O O O O O O Si Si Si O O O Si O O O O Si O O O O Si O O O O Si Si O O Si Si O O Si O O O O O Si Si Si Si O O O Si O O O Si O O Hf O O Hf O Hf O O O Hf O Hf O O O O Hf O Hf Hf Hf Hf O O O O O O Hf O O O Hf O Hf O O O O Hf O O Hf Hf O O O Hf O O Hf O Hf O O O Hf Hf O O O Hf Hf O O O O Hf O O Mg O Rb Mg O O Mg Rb Mg Rb Rb O O O", "tags": "10111001101101000101001001100010000101111001000010001111001111100101010121112212222122111221211121121122211112112222121221122112211122122111222111111111111111", "positions_angstrom": [[0.701, 3.589, 10.872], [5.072, 6.774, 6.558], [5.638, 5.686, 9.926], [8.66, 4.227, 11.877], [1.297, 8.266, 11.996], [7.881, 7.636, 6.22], [1.552, 8.604, 6.563], [5.752, 8.16, 10.838], [3.991, 5.572, 9.869], [4.148, 9.952, 6.395], [8.638, 0.543, 11.731], [3.508, 6.998, 10.476], [2.979, 3.093, 6.465], [4.466, 0.976, 12.943], [3.766, 5.393, 8.287], [9.77, 1.144, 8.652], [4.413, 2.364, 6.696], [4.41, 7.715, 11.657], [8.202, 1.289, 9.056], [3.32, 4.311, 10.63], [1.189, 4.68, 8.047], [5.832, 3.13, 6.388], [1.857, 0.265, 12.232], [2.469, 7.542, 7.427], [9.342, 5.638, 5.499], [0.97, 6.772, 11.578], [3.49, 0.193, 11.959], [9.357, 4.074, 5.946], [6.7, 7.83, 8.412], [0.802, 9.751, 7.426], [1.027, 6.605, 9.954], [0.252, 5.694, 8.908], [4.373, 0.968, 5.848], [9.897, 6.681, 7.907], [2.63, 5.498, 5.964], [7.862, 6.724, 10.553], [3.447, 0.871, 8.849], [9.688, 1.788, 11.559], [0.698, 9.861, 10.002], [8.286, 2.769, 9.779], [9.927, 6.53, 12.04], [7.42, 2.819, 6.668], [1.883, 1.278, 8.666], [2.453, 3.163, 12.938], [0.444, 3.66, 5.858], [4.423, 2.023, 8.285], [1.805, 4.212, 6.59], [0.62, 0.262, 8.666], [7.621, 0.932, 12.868], [3.784, 10.035, 7.988], [9.432, 7.019, 6.367], [6.34, 7.835, 6.834], [3.803, 9.107, 12.225], [9.56, 4.969, 9.808], [6.473, 7.115, 9.869], [1.783, 5.593, 12.275], [8.34, 2.939, 5.26], [7.462, 1.465, 7.601], [4.519, 6.761, 12.917], [3.775, 0.607, 10.405], [2.051, 4.042, 11.723], [8.865, 5.687, 11.191], [6.964, 7.678, 14.591], [3.541, 6.37, 7.013], [8.438, 3.956, 7.344], [7.881, 0.237, 10.243], [2.795, 9.296, 5.69], [9.544, 3.245, 10.803], [5.598, 9.187, 6.27], [9.714, 9.874, 12.145], [0.24, 7.899, 5.824], [0.747, 9.738, 11.617], [8.169, 2.949, 21.09], [4.191, 1.32, 19.449], [2.589, 6.386, 18.922], [6.332, 6.385, 18.416], [8.168, 9.95, 21.09], [4.33, 1.196, 21.587], [1.351, 2.922, 17.245], [1.664, 6.445, 22.682], [8.212, 1.198, 23.047], [10.696, 6.447, 21.288], [10.696, 2.946, 21.29], [8.116, 2.819, 18.942], [2.959, 4.695, 23.058], [1.665, 2.945, 22.682], [1.829, 8.453, 18.559], [4.184, 8.168, 19.438], [9.359, 2.833, 17.388], [8.212, 4.697, 23.045], [6.919, 2.944, 22.676], [3.929, 6.251, 17.484], [9.582, 4.696, 21.574], [2.758, 2.98, 18.907], [9.428, 6.495, 15.107], [8.248, 9.956, 18.974], [0.518, 1.195, 23.103], [3.246, 8.28, 15.795], [10.434, 4.806, 15.418], [5.772, 1.194, 23.108], [6.542, 3.342, 17.937], [6.241, 0.786, 15.856], [1.665, 9.944, 22.683], [0.518, 4.696, 23.104], [2.918, 6.449, 21.101], [6.186, 8.932, 13.881], [10.601, 4.638, 17.462], [9.122, 4.72, 19.296], [5.45, 1.456, 17.624], [10.695, 9.945, 21.291], [9.487, 1.189, 19.467], [6.96, 1.05, 18.926], [5.443, 9.945, 21.295], [6.919, 6.444, 22.676], [2.959, 1.198, 23.059], [5.772, 8.194, 23.108], [5.132, 7.931, 17.522], [9.582, 1.196, 21.575], [1.698, 1.09, 19.079], [2.917, 2.95, 21.099], [8.169, 6.449, 21.089], [8.194, 6.544, 18.863], [4.442, 10.038, 17.574], [2.96, 8.198, 23.056], [4.331, 8.195, 21.585], [9.214, 8.193, 19.447], [1.47, 8.392, 16.488], [5.772, 4.695, 23.107], [8.211, 8.197, 23.044], [9.156, -0.053, 17.26], [3.041, 10.003, 19.02], [10.742, 1.22, 17.708], [0.518, 8.194, 23.104], [5.443, 2.945, 21.295], [9.039, 6.178, 17.095], [6.919, 9.944, 22.677], [9.583, 8.195, 21.574], [1.266, -0.077, 16.563], [4.063, 2.921, 17.34], [6.968, 8.892, 17.872], [5.443, 6.444, 21.293], [4.33, 4.695, 21.586], [2.917, 9.951, 21.1], [3.998, 4.633, 19.507], [5.21, 4.762, 17.984], [7.694, 6.388, 13.924], [5.784, 3.316, 11.931], [4.412, 8.088, 14.321], [1.473, 4.643, 19.093], [5.776, 7.266, 15.658], [7.641, 9.917, 16.197], [2.903, 1.495, 15.066], [6.076, 10.828, 13.846], [2.833, 5.246, 14.901], [9.856, 2.446, 14.325], [8.239, 8.302, 15.385], [1.249, 6.384, 17.298], [0.392, 7.753, 14.969]]}, "run_times": ["melt and quench of 2 cells with the learned potential PET-MAD, 64 runs (158 atoms): 4,064 to 5,571 s each on 4 vCPUs (AMD EPYC).", "r²SCAN relaxation, 126 runs (158 atoms): 115 to 1,168 s each on 16 vCPUs (AMD EPYC, Intel Xeon).", "HSE06 single point, 4 runs (158 atoms): 514 to 966 s each on 16 vCPUs (AMD EPYC, Intel Xeon)."]}